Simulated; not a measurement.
{"property": "capture of carriers at a defect's level", "host": "monoclinic HfO₂", "formula": "HfO2", "space_group": "P2_1/c", "defect": "Ca on a site of Hf next to N on a site of O", "symbol": "Ca_Hf–N_O", "level": "(-2/-3)", "lies_on": "site 1 of O's 2 kinds (4 Hf at a mean 2.20 Å in the crystal)", "method": "Every value is calculated by DFT, and not measured, in our plane-wave PAW DFT code. Each is under its method's name: the screened hybrid HSE06; DD-r²SCAN, which is r²SCAN with a share of 1/ε∞ = 0.22 of unscreened exact exchange; the middle-range hybrid HISS; or plain r²SCAN, whose gap is too narrow. The cell has 144 sites, on r²SCAN's lattice, with one mean-value k-point and smooth cutoffs centred on 510 eV (HSE06 and HISS) and 540 eV (DD-r²SCAN and r²SCAN). Each charge's start came from a search of many sites, shapes and spins in r²SCAN and HSE06, on an earlier build. HSE06 relaxed those starts. To find two states that a downhill path joins, one charge's structure is then given the other charge and relaxed. Each method relaxed both states at those spins, and followed each along the line through the minima, with closed shells kept unpolarised. Lower electronic states were searched for at both minima's structures, and not at the other points. The points take a looser SCF tolerance than the default, which moved a test's energy by under 0.2 meV. Where the carrier leaves its orbital on the defect, the difference of the two curves is extended as a straight line. Levels have Kumagai and Oba's correction (Phys. Rev. B 89, 195205), and count from that method's own band edges. The ions beyond the cell are added, as a second vibration that a point charge displaces, to the relaxation energies, Huang–Rhys factors, light, barriers and cross-sections. Cross-sections follow Alkauskas, Yan and Van de Walle (Phys. Rev. B 90, 075202), on each method's anharmonic curves. All take HSE06's electron–phonon coupling with the bands within 26 meV of the edge, uncorrected for the cell's charge, and a point charge's Sommerfeld factor at HSE06's harmonic mean mass. That analysis is by our own code. There is no spin–orbit coupling, dispersion term, vibrational entropy or narrowing of the gap by vibrations.", "lab_check": {"result": "This kind missed most of the marks that were set before it was compared with measurements. Only its levels passed. The figures are HSE06's, mostly for Si, Ge and GaN, and no gate oxide or silicon nitride was checked.", "levels": "Passed in HSE06 and DD-r²SCAN, and missed in the other two. 55 of 57 were found, and missed by 0.13 eV on average (10% of the gap), and by up to 0.67. DD-r²SCAN's missed by 0.13, HISS's by 0.18 and r²SCAN's by 0.28. Differences within a host missed by 0.14 eV, which is 90% of their mean size, though those over 0.2 eV had the right sign in 93% of pairs. The only three in oxides (Ga₂O₃ and ZnO) were all about 0.4 eV too shallow (34 to 71% of their depth). HSE06's gaps of GaN and AlN are 8% too narrow, and the other hybrids' 5 to 16% too wide. Oxides' gaps may be further off.", "relaxation_energies": "Missed. 20 were too large by 0.17 eV on average (53% of the measured mean), as an offset and not a factor, and the other hybrids' were larger still. In GaN about 0.07 eV of that comes from how the measured ones are defined. Changes within a host were good to 28%, and those over 0.1 eV had the right sign in 96% of pairs. Ten phonon energies were 37% too low, largely as they leave out the ions beyond the cell.", "light": "Missed. All 16 energies were too low, by 0.45 eV on average (17%; DD-r²SCAN's missed by 12% and HISS's by 11%) and by up to 1.3 in ZnO, though changes over 0.2 eV within a host all had the right sign. Ten widths in GaN were within 11% on average, but their order was unreliable.", "cross_sections": "Missed badly. 30 of 44 got a value. The 16 that release under three times their relaxation energy were off by a median factor of 10, and by up to 10⁵. The other 14 were off by a median factor of about 6,000, and by up to 10¹⁰ or more, nearly all too low, as were all 7 at attractive centres.", "barriers": "Missed. The cross-sections' own had a value for only 11, which missed by 0.02 eV on average, or as much as their size. Of the 16 classical barriers on the curves, 8 were under 0.1 eV, and the rest were 0.12 to 2.3 eV. So a high barrier or a small cross-section here doesn't show that the real capture is slow."}, "known_error": "A random sample, of 69 levels of 25 defects, was repeated in HSE06 in a cell about twice as large, at one k-point. In gaps over 2 eV the levels moved by 0.3% of the gap on average, the relaxation energies by 1.5% of their mean and the barriers by 5% of theirs. In narrower gaps those were 1.3%, 7% and 27%, the last mostly in a few cases. Cross-sections typically moved under twofold, but at worst by over 10⁵ (in Ge). By the later, fuller set of those repeats, about one in nine distances between the minima, and one in seven Huang–Rhys factors, moved by 10% or more. Searching 26 crossings in all coordinates changed their barriers by about 20% of their mean, and lowered 5 by over 0.1 eV. In a small cell, VASP's HSE06 repeated 172 sums of the two relaxation energies to 0.3% of their mean in the wider gaps, and to 0.5% in the narrower. In one more it ended in another electronic state, and was 55% higher. A barrier that rests on an extended curve is rough. Searching 61 defects again, with three times the random moves, found a lower state at 7 of their 183 stable charges (4%).", "definitions": "Q is the mass-weighted distance along the straight line from the higher charge's minimum (x = 0) to the lower's (x = 1). A charge's relaxation energy is its energy at the other's structure above its own minimum. Its phonon energy is from the cell's curvature along Q about that minimum, and its Huang–Rhys factor counts the phonons in its relaxation. A barrier on the curves is the least classical energy at which the two states meet, with the carrier at its band's edge. Tunnelling or a crossing off the line can make a real activation energy far lower, and a repulsive centre's field adds to it. Marcus's is (released − λ)²/4λ, for the mean relaxation energy λ, where the two are within twofold. A capture is inverted if it releases more than the final charge's relaxation energy. Light's energies are vertical ones, between the level and that band's edge. They're given where they lie in the gap and both charges keep the carrier on the defect, and don't show that it glows. A width is at half height, for a Gaussian. It takes one vibration along the line for all those in the cell, and so is narrower than they would give wherever soft and stiff ones both take part. A cross-section is for direct capture by many phonons alone, into one final structure, and is the coefficient over √(3kT/m), with the density-of-states mass. It leaves out capture through excited or hydrogen-like states, other vibrations, Auger capture and light, so a real one can be far larger. The carrier is taken to be in its band, though many oxides trap holes by themselves. A host's atom between the sites, with an empty site beside it, has sometimes just swung aside by about 1 Å, with its bonds whole. A small v is a vacancy.", "notes_with_values_in_HSE06_unless_they_name_another_method": ["In this host HSE06 traps a hole with no defect, about 0.11 eV from its band's edge. So a defect binds one only by as much as its level is deeper than that.", "Some of these results are doubtful; see the notes after them."], "band_gap_eV": {"HSE06": 5.72, "DD-r²SCAN": 6.58, "HISS": 6.58, "r²SCAN": 4.59}, "level_above_valence_band_eV": {"HSE06": 2.61, "DD-r²SCAN": 3.16, "HISS": 3.32, "r²SCAN": 1.88}, "distance_between_the_minima_u½Å": {"HSE06": 2.93, "DD-r²SCAN": 2.98, "HISS": 3.01, "r²SCAN": 2.81}, "longest_move_of_an_atom_Å": {"HSE06": 0.12, "DD-r²SCAN": 0.12, "HISS": 0.13, "r²SCAN": 0.12}, "part_of_each_relaxation_energy_from_ions_beyond_the_cell_eV": 0.28, "states": [{"charge": -2, "net_spin_μB": 1, "structure_in_HSE06": "One Ca lies on a 7-fold site of Hf, with 6 O at 2.17 to 2.36 Å and 1 N at 2.48 Å. One N lies on a 4-fold site of O, with 3 Hf at 2.14 to 2.19 Å, 1 Ca at 2.48 Å and 4 O at 2.60 to 2.76 Å. Those two atoms are 2.48 Å apart.", "relaxation_energy_eV": {"HSE06": 1.14, "DD-r²SCAN": 1.2, "HISS": 1.25, "r²SCAN": 1.03}, "phonon_energy_meV": {"HSE06": 29, "DD-r²SCAN": 29, "HISS": 29, "r²SCAN": 28}, "Huang_Rhys_factor": {"HSE06": 33.0, "DD-r²SCAN": 35.0, "HISS": 36.0, "r²SCAN": 30.0}}, {"charge": -3, "net_spin_μB": 0, "structure_in_HSE06": "One Ca lies on a 7-fold site of Hf, with 6 O at 2.21 to 2.37 Å and 1 N at 2.38 Å. One N lies on a 4-fold site of O, with 3 Hf at 2.05 to 2.08 Å, 1 Ca at 2.38 Å and 1 O at 2.66 Å. Those two atoms are 2.38 Å apart.", "relaxation_energy_eV": {"HSE06": 1.16, "DD-r²SCAN": 1.2, "HISS": 1.25, "r²SCAN": 1.08}, "phonon_energy_meV": {"HSE06": 30, "DD-r²SCAN": 30, "HISS": 31, "r²SCAN": 30}, "Huang_Rhys_factor": {"HSE06": 33.0, "DD-r²SCAN": 34.0, "HISS": 35.0, "r²SCAN": 30.0}}], "electron_capture": {"reaction": "Ca_Hf–N_O(-2) + e⁻ → Ca_Hf–N_O(-3)", "centre": "repulsive", "energy_released_eV": {"HSE06": 3.11, "DD-r²SCAN": 3.42, "HISS": 3.25, "r²SCAN": 2.71}, "Marcus's_barrier_eV": {"HSE06": 0.83, "DD-r²SCAN": 1.03, "HISS": 0.8, "r²SCAN": 0.65}, "emitted_light_eV": {"HSE06": 1.95, "DD-r²SCAN": 2.22, "HISS": 2.01, "r²SCAN": 1.63}, "its_width_at_0_K_eV": {"HSE06": 0.52, "DD-r²SCAN": 0.52, "HISS": 0.53, "r²SCAN": 0.51}, "absorbed_light_that_frees_the_carrier_eV": {"HSE06": 4.25, "DD-r²SCAN": 4.62, "HISS": 4.51, "r²SCAN": 3.74}, "direct_multiphonon_cross_section_at_300_K_cm²": {"HSE06": "under 1e-24", "DD-r²SCAN": "under 1e-24", "HISS": "under 1e-24", "r²SCAN": "under 1e-24"}, "in_HSE06": {"coupling_eV_per_u½Å": 0.012, "coupling_taken_at": "Ca_Hf–N_O(-3)", "Sommerfeld_factor_at_300_K": 0.00016}}, "hole_capture": {"reaction": "Ca_Hf–N_O(-3) + h⁺ → Ca_Hf–N_O(-2)", "centre": "attractive", "energy_released_eV": {"HSE06": 2.61, "DD-r²SCAN": 3.16, "HISS": 3.32, "r²SCAN": 1.88}, "barrier_rests_on_an_extended_curve_in": "HSE06, HISS and r²SCAN", "Marcus's_barrier_eV": {"HSE06": 0.46, "DD-r²SCAN": 0.8, "HISS": 0.86, "r²SCAN": 0.16}, "emitted_light_eV": {"HSE06": 1.47, "DD-r²SCAN": 1.96, "HISS": 2.07, "r²SCAN": 0.85}, "its_width_at_0_K_eV": {"HSE06": 0.51, "DD-r²SCAN": 0.53, "HISS": 0.54, "r²SCAN": 0.49}, "absorbed_light_that_frees_the_carrier_eV": {"HSE06": 3.77, "DD-r²SCAN": 4.36, "HISS": 4.57, "r²SCAN": 2.96}, "doubts_on_the_cross_section": "The coupling along the line is very weak, as it is where symmetry forbids it, so other vibrations, or a band just past the edge, may carry the capture. An attractive centre often captures much faster through its hydrogen-like states.", "direct_multiphonon_cross_section_at_300_K_cm²": {"HSE06": 3.8e-20, "DD-r²SCAN": 2.3e-23, "HISS": 1e-23, "r²SCAN": 5.2e-17}, "its_range_among_the_hybrids_in_decades": 3.6, "in_HSE06": {"coupling_eV_per_u½Å": 0.0019, "coupling_taken_at": "Ca_Hf–N_O(-2)", "Sommerfeld_factor_at_300_K": 45.0, "coefficient_at_300_K_cm³_per_s": 2.5e-13, "cross_section_cm²": {"150 K": 7.7e-21, "450 K": 2.1e-19}, "its_activation_energy_near_300_K_eV": 0.1}}, "agreement_between_methods": {"the_level_lies": {"in the gap's lower half": "HSE06, DD-r²SCAN and r²SCAN", "in the gap's upper half": "HISS"}, "the_lower_barrier_on_the_curves_is": {"the hole's": "HSE06, DD-r²SCAN and r²SCAN", "the electron's": "HISS"}, "the_electron's_capture_is": {"inverted": "HSE06, DD-r²SCAN, HISS and r²SCAN"}, "the_hole's_capture_is": {"inverted": "HSE06, DD-r²SCAN, HISS and r²SCAN"}, "range_of_λ_among_the_hybrids_as_percent_of_its_mean": 8}, "atoms_in_HSE06": {"orbital_that_takes_the_carrier": "By Löwdin's projections at x = 0.5 and one k-point, which can make like atoms differ, it has 66% on N1 (mostly p), and 1% on the half of the atoms that is furthest from the defect.", "bonds_and_near_distances_that_change_most_Å_from_-2_to_-3": ["Hf3–N1 2.191 → 2.077", "Hf2–N1 2.187 → 2.077", "Ca1–N1 2.483 → 2.382", "Hf3–O11 2.077 → 2.170", "Hf1–N1 2.140 → 2.050", "Hf1–O10 2.136 → 2.214"], "columns": "atom | place at x = 0, in Å from the defect's middle | move to x = 1, in Å | moments at x = 0 and 1, in μB | Bader charges likewise", "nearest_atoms": ["Ca1 | 0.64 -0.60 0.88 | -0.03 0.03 -0.03 | 0.04 0.00 | 1.58 1.57", "N1 | -0.64 0.60 -0.88 | 0.05 -0.01 0.03 | 0.72 0.00 | -1.32 -1.78", "Hf1 | -1.16 -1.01 -2.19 | 0.03 0.10 0.06 | 0.03 0.00 | 2.72 2.69", "O1 | 2.51 -1.66 1.21 | -0.01 -0.01 0.00 | 0.00 0.00 | -1.35 -1.35", "Hf2 | 1.08 1.63 -1.74 | -0.06 -0.04 0.05 | 0.02 0.00 | 2.72 2.69", "Hf3 | -1.57 2.05 0.47 | 0.05 -0.08 -0.07 | 0.02 0.00 | 2.73 2.71", "O2 | 1.81 1.10 0.10 | 0.07 -0.02 0.02 | 0.03 0.00 | -1.34 -1.34", "O3 | -0.10 -2.10 -0.65 | 0.01 -0.04 0.01 | 0.02 0.00 | -1.40 -1.40", "O4 | 1.41 0.15 2.92 | 0.00 0.01 0.00 | 0.00 0.00 | -1.35 -1.35", "O5 | -0.57 -2.18 2.11 | -0.01 0.00 0.01 | 0.00 0.00 | -1.40 -1.40", "O6 | -1.05 0.66 1.94 | -0.02 0.00 0.05 | 0.02 0.00 | -1.40 -1.41", "O7 | -0.06 0.59 -3.42 | 0.01 -0.01 -0.03 | 0.03 0.00 | -1.40 -1.41", "O8 | -0.02 3.24 -0.54 | 0.01 0.01 -0.01 | 0.00 0.00 | -1.41 -1.41", "O9 | -2.33 2.72 -1.45 | -0.06 0.06 0.00 | 0.03 0.00 | -1.35 -1.36", "O10 | -1.91 -1.62 -4.09 | 0.00 0.02 0.01 | 0.00 0.00 | -1.37 -1.37", "O11 | -2.77 3.60 1.16 | 0.01 -0.02 0.00 | 0.00 0.00 | -1.37 -1.37"]}, "curves_in_HSE06": {"columns": "x | Q in u½Å | the cell's energy in eV above its own minimum, of Ca_Hf–N_O(-2) | of Ca_Hf–N_O(-3). Brackets mark a point that the curve leaves out, as one charge's electrons are changing their state there or before it, and a dash one that wasn't obtained.", "points": ["-1.78 | -5.21 | 2.597 | 6.183", "-1.30 | -3.81 | 1.397 | 4.340", "-0.85 | -2.48 | 0.597 | 2.861", "-0.41 | -1.19 | 0.138 | 1.694", "0.00 | 0.00 | 0.000 | 0.876", "0.25 | 0.73 | 0.053 | 0.500", "0.50 | 1.46 | 0.214 | 0.225", "0.75 | 2.19 | 0.482 | 0.057", "1.00 | 2.93 | 0.860 | 0.000", "1.39 | 4.08 | 1.670 | 0.146", "1.79 | 5.24 | (2.641) | 0.609", "2.19 | 6.41 | – | 1.411", "2.60 | 7.60 | – | 2.612"]}, "host_crystal": {"primitive_cell_Å": ["5.1136 0.0000 -0.0068", "0.0000 5.1816 0.0000", "-0.8647 0.0000 5.2237"], "supercell_matrix": [[-1, 2, -1], [1, 2, 1], [2, -1, -1]], "nearest_image_Å": 12.4, "means_over_directions_in_r²SCAN": {"optical_permittivity": 4.55, "static_permittivity": 17.6, "mean_longitudinal_optical_phonon_meV": 83}, "masses_of_one_band_and_valley_in_HSE06": {"electron": {"density_of_states": 1.6, "harmonic_mean": 1.3}, "hole": {"density_of_states": 3.1, "harmonic_mean": 2.7}}}, "notes_on_the_results": {"notes_with_values_in_HSE06_unless_they_name_another_method": ["This Ca_Hf–N_O(-3) lies 0.09 eV above the lowest that was found at that charge, and so is metastable. The level between the two charges' lowest states is at 2.52 eV from the valence band's edge.", "In the search for starts this pair at -3 lay above its separated parts at every Fermi level, so there it isn't bound, and would last only while they can't move."]}, "run_times": ["HSE06 relaxation and search for lower electronic states in our DFT code, 4 runs (144 atoms): 30 to 52 s each on one H100.", "HSE06 in our DFT code: both charges' relaxations, the points of both curves, and the searches for lower electronic states (144 atoms): 267 s on one H100.", "HSE06 relaxation of the perfect supercell, and band edges in the primitive cell, in our DFT code (144 atoms): 19 s on one H200.", "HSE06 electron–phonon couplings with the band edges in our DFT code (144 atoms): 182 s on one H100.", "DD-r²SCAN in our DFT code: both charges' relaxations, the points of both curves, and the searches for lower electronic states (144 atoms): 302 s on one H100.", "DD-r²SCAN relaxation of the perfect supercell, and band edges in the primitive cell, in our DFT code (144 atoms): 17 s on one H200.", "HISS in our DFT code: both charges' relaxations, the points of both curves, and the searches for lower electronic states (144 atoms): 327 s on one H100.", "HISS relaxation of the perfect supercell, and band edges in the primitive cell, in our DFT code (144 atoms): 49 s on one H200.", "r²SCAN in our DFT code: both charges' relaxations, the points of both curves, and the searches for lower electronic states (144 atoms): 1,079 s on 32 vCPUs (AMD EPYC 9755).", "r²SCAN relaxation of the perfect supercell, and band edges in the primitive cell, in our DFT code (144 atoms): 20 s on 32 vCPUs (AMD EPYC)."]}